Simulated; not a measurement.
{"formula": "CaAl2Si3O10·3H2O", "space_group": "Cc", "property": "relaxed structure and formation energy", "method": {"name": "r²SCAN", "program": "dft", "known_error": "On oxides and halides in our tests, it missed measured formation enthalpies by 0.07 eV per atom and volumes by 1% on average. Its competing phases and elements may have used any of our builds. Put on one zero, their energies agreed within 0.13 meV per atom in nine of ten, but about one magnetic run in fifty ended in another state."}, "notes": ["The hull is built from a list of measured and predicted phases of these elements, in the same method. Most of those were relaxed by a learned potential and then loosely by DFT, which in a few left the potential's cell as it was.", "The formation energy leaves out zero-point energy, which matters with so much hydrogen.", "A label such as Al1 counts that element's sites, in the structure's order.", "The gap in r²SCAN is typically 20 to 30% too narrow, by our tests."], "structure": {"cell": {"a": 6.512, "b": 18.956, "c": 9.771, "beta": 109.06}, "sites": [["Ca", "4a", -0.0048, 0.1073, -0.0096], ["Al", "4a", 0.1829, 0.0327, 0.3736], ["Al", "4a", 0.269, 0.2121, 0.537], ["H", "4a", 0.0694, 0.4685, 0.3849], ["H", "4a", 0.0214, 0.3943, 0.3104], ["H", "4a", 0.3349, 0.3075, 0.2107], ["H", "4a", 0.3644, 0.2012, 0.982], ["H", "4a", 0.434, 0.2551, 0.3432], ["H", "4a", 0.4523, 0.1597, 0.127], ["Si", "4a", 0.0756, 0.0824, 0.6392], ["Si", "4a", 0.1035, 0.3798, 0.9363], ["Si", "4a", 0.3952, 0.3329, 0.7687], ["O", "4a", 0.0172, 0.2186, 0.4003], ["O", "4a", 0.0398, 0.0988, 0.255], ["O", "4a", 0.1085, 0.0503, 0.798], ["O", "4a", 0.1061, 0.021, 0.5296], ["O", "4a", 0.135, 0.4228, 0.3764], ["O", "4a", 0.1698, 0.3622, 0.7913], ["O", "4a", 0.2488, 0.145, 0.654], ["O", "4a", 0.3258, 0.3888, 0.0724], ["O", "4a", 0.333, 0.2959, 0.6121], ["O", "4a", 0.3195, 0.1729, 0.0501], ["O", "4a", 0.4064, 0.3045, 0.3138], ["O", "4a", 0.4596, 0.049, 0.4093], ["O", "4a", 0.4713, 0.1867, 0.4653]], "relaxed_in": "r²SCAN", "before_relaxation": {"source": "a calculated one from the Materials Project", "space_group": "Cc", "cell": {"a": 6.609, "b": 19.034, "c": 9.911, "beta": 107.59}, "sites": [["Ca", "4a", 0, 0.1059, 0], ["Al", "4a", 0.1753, 0.033, 0.3732], ["Al", "4a", 0.2562, 0.2134, 0.5358], ["H", "4a", 0.0695, 0.4719, 0.3824], ["H", "4a", 0.1118, 0.4126, 0.2812], ["H", "4a", 0.3354, 0.308, 0.223], ["H", "4a", 0.374, 0.1844, 0.9718], ["H", "4a", 0.4346, 0.2564, 0.3544], ["H", "4a", 0.4636, 0.1558, 0.1271], ["Si", "4a", 0.0582, 0.0814, 0.6378], ["Si", "4a", 0.0953, 0.3808, 0.9393], ["Si", "4a", 0.3957, 0.3307, 0.7733], ["O", "4a", 0.0171, 0.2233, 0.3972], ["O", "4a", 0.0401, 0.1007, 0.2588], ["O", "4a", 0.0938, 0.0489, 0.7952], ["O", "4a", 0.0992, 0.0207, 0.5296], ["O", "4a", 0.152, 0.4283, 0.3792], ["O", "4a", 0.1741, 0.3609, 0.8002], ["O", "4a", 0.2147, 0.1473, 0.6459], ["O", "4a", 0.3044, 0.3942, 0.0777], ["O", "4a", 0.3292, 0.2962, 0.6157], ["O", "4a", 0.3321, 0.1616, 0.0479], ["O", "4a", 0.4078, 0.3062, 0.324], ["O", "4a", 0.4495, 0.0482, 0.4047], ["O", "4a", 0.4642, 0.1862, 0.4696]]}}, "values": {"formation_energy_eV_per_atom": -2.431, "energy_above_hull_meV_per_atom": 8, "cohesive_energy_eV_per_atom": 5.4, "band_gap_eV": 5.77, "gap_is_direct": true, "least_direct_gap_eV": 5.77, "density_g_per_cm3": 2.29, "volume_Å3_per_atom": 11.4, "magnetic_order": "none", "dimensions_of_bonding": 3, "is_polar": true, "nearest_neighbours_Å": {"H–O": 0.96, "Si–O": 1.6, "Al–O": 1.74, "Ca–O": 2.32}, "neighbours": {"Ca": "7 O at 2.32 to 2.59 Å", "Al1 and Al2": "4 O at 1.74 to 1.77 Å [AlO₄ tetrahedron, angles 98 to 117°]", "H1 and H5": "1 O at 0.98 Å, facing 1 O at 1.72 to 1.73 Å (O–H···O 153 to 177°)", "H2, H3 and H4": "1 O at 0.96 to 0.97 Å, facing 1 O at 2.04 to 2.11 Å (O–H···O 130 to 167°)", "H6": "1 O at 0.97 Å, facing 1 O at 1.81 Å (O–H···O 170°)", "Si1, Si2 and Si3": "4 O at 1.60 to 1.65 Å [SiO₄ tetrahedron, angles 104 to 114°]", "O1, O7, O12 and O13": "1 Si at 1.60 to 1.61 Å and 1 Al at 1.74 to 1.75 Å (Si–O–Al 132 to 144°)", "O2, O3, O4 and O9": "1 Si at 1.61 to 1.64 Å, 1 Al at 1.74 to 1.77 Å (Si–O–Al 127 to 138°) and 1 Ca at 2.48 to 2.59 Å", "O5, O10 and O11": "2 H at 0.96 to 0.98 Å (106 to 110° apart) and 1 Ca at 2.32 to 2.35 Å", "O6 and O8": "2 Si at 1.62 to 1.65 Å (133 to 150° apart)"}, "shortest_distances_of_other_pairs_Å": {"Si–Si": 3.02, "Al–Si": 3.05, "Ca–Si": 3.2, "Ca–Al": 3.28, "Al–Al": 3.72}, "lowest_mixture_of_other_formulas": [{"formula": "CaAl2Si2O7(OH)2·H2O", "space_group": "Pna2_1", "share_of_atoms": 0.76, "formation_energy_eV_per_atom": -2.567, "structure_is_from": "the Materials Project"}, {"formula": "H2O", "space_group": "Cmc2_1", "share_of_atoms": 0.12, "formation_energy_eV_per_atom": -1.045, "structure_is_from": "the Materials Project"}, {"formula": "SiO2", "space_group": "P3_221", "share_of_atoms": 0.12, "formation_energy_eV_per_atom": -3.021, "structure_is_from": "the Materials Project"}], "energy_above_that_mixture_meV_per_atom": 8}, "measured": ["Measured at 293 K: a = 6.525 Å, b = 18.977 Å, c = 9.778 Å and β = 108.86° (source paper unknown; COD 1573529). The relaxed volume is 0.5% smaller. In the measured cell, the relaxed fractional coordinates put every atom but H within 0.08 Å of its measured place, and every H within 0.37 Å. A measured place of H is often rough, above all where it was found with X-rays, which hardly see H and put it too near the atom that it is bonded to.", "Measured: density 2.2 g/cm³ (scolecite, printed as specific gravity).", "Measured: density 2.27 g/cm³ (scolecite).", "Measured: density 2.2 g/cm³ (scolecite).", "Measured: formation enthalpy -6063.1 kJ/mol for CaAl2Si3O10(H2O)3 (scolecite, 298 K).", "Measured: formation enthalpy -6049 kJ/mol for CaAl2Si3O10(H2O)3 (scolecite, 298.15 K).", "Measured: volume 11.45 Å³/atom (diffraction).", "Measured: volume 11.46 Å³/atom (293 K, diffraction)."], "notes_on_the_results": {"notes": ["DFT reaches this structure both by itself and after a learned potential has taken the relaxation's first steps. No distortion of lower symmetry was looked for, except any that an order of spins or orbitals brings, so the crystal may be unstable against one.", "Through its 7 O, Ca shares edges with 1 Al and 1 Si, and corners with 2 Al and 2 Si. Through its 4 O, Al1 shares an edge with 1 Ca, and corners with 1 Ca and 4 Si. Through its 4 O, Al2 shares corners with 1 Ca and 4 Si. Through its 4 O, Si1 shares corners with 2 Ca, 3 Al and 1 Si (Si–O–Si 150°). Through its 4 O, Si2 shares corners with 2 Al and 2 Si (Si–O–Si 133 to 150°). Through its 4 O, Si3 shares an edge with 1 Ca, and corners with 3 Al and 1 Si (Si–O–Si 133°).", "The formation energy is relative to fcc Ca, fcc Al, H₂ molecules, diamond Si and O₂ molecules.", "The relaxed crystal is itself among the listed phases, one from the Materials Project, and the Materials Project or the COD lists a sample in its space group.", "No moments survive from a start with parallel spins.", "The band gap is direct, at Γ."]}, "run_times": {"relaxation_and_ground_state": ["The learned potential PET-MAD, first guess at the structure, which DFT may not use (50 atoms): 33 s on 4 vCPUs (AMD EPYC).", "r²SCAN single point, 3 runs (50 atoms): from 20 s (20 k-points, spin-polarised) to 27 s (81 k-points) on 16 vCPUs (AMD EPYC), summing to 68 s.", "r²SCAN relaxation, 2 runs (50 atoms): 17 s (10 k-points, 7 steps) and 19 s (20 k-points, 5 steps) on 16 vCPUs (AMD EPYC).", "r²SCAN single point with band energies, 2 runs (50 atoms, 20 k-points): 16 s (bands at 5 k-points) and 45 s (bands at 64 k-points) on 16 vCPUs (AMD EPYC).", "Together these used 46 vCPU-minutes."]}}